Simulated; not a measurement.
{"material": "amorphous SiO₂/largely crystalline HfO₂ with an oxide layer of 50% Ge and 50% In", "family": "dipole layers between amorphous silica and largely crystalline hafnia", "design": {"dopant": "In", "codopant": "Ge", "share": 50}, "added_cations_1e14_per_cm2": {"Ge": 3.63, "In": 3.63}, "method": "Learned potentials made this structure. NEP89 quenched the two films, and PET-MAD relaxed them, and then, with every mass set to 25 u, melted the middle of the stack at 5000 K, held it at 3200 K for 4.5 ps, cooled it to 1400 K in 9 ps and then to 100 K, and relaxed it. r²SCAN at 500 eV (PAW, Γ point, dipole correction) then relaxed it for up to 12 steps, towards 0.12 eV/Å. Atoms tagged 0 stayed where the potentials put them, and those tagged 2 moved as one body. The undoped stacks' and crystalline oxides' values were calculated beforehand in the DFT code, with the same PAW files. A threshold shift is the vacuum step of a blank, which is the same stack with a layer of HfO₂, less this stack's.", "check_against_measurements": "This method missed its check: for six elements, differences between mean shifts were 0.32 V off, where 0.25 was allowed and predicting no change gives 0.44. That supports a large change's direction, and not its size. The other quantities are unchecked. No measured shift was compared for Ge. No measured shift was compared for In.", "limits": "There is no silicon channel, gate metal or fixed charge, and the layer was put at the interface by hand. The potentials have no explicit long-range electrostatics. PET-MAD's energies favour large dipoles more than r²SCAN's do, so it probably exaggerates differences between layers. The slab's free faces can set its gap. The melt's height is fixed by an assumed volume for each oxide, which the added thickness mostly repeats.", "note": "This is one small glass. Its step scatters from glass to glass by 0.6 to 1.2 V, depending on the layer, so only the mean of many is a prediction. A state's shares are as the DFT code divides it among the atoms, and another division would give other shares.", "zero_of_the_shifts": "The blank only adds HfO₂ to HfO₂, which should shift nothing, yet its vacuum step lies 0.26 ± 0.05 V from that of the stack with no layer, for an unknown cause. So the zero of these shifts is unsure by about that much, and those from the blank were mostly more negative than the measured ones. This layer's mean shift is negative from the blank and positive from the stack with no layer, so the calculation doesn't show which way it moves a threshold.", "threshold_shift_of_all_cells_V": {"mean": -0.031, "standard_error": 0.067, "cells": 126, "mean_from_the_stack_with_no_layer": 0.234}, "r2SCAN": {"vacuum_step_hafnia_less_silica_eV": -0.379, "slab_gap_eV": 2.525, "highest_filled_state_shares": {"O": 0.94, "Si": 0.0, "Hf": 0.06, "Ge": 0.0, "In": 0.0}, "lowest_empty_state_shares": {"O": 0.56, "Si": 0.07, "Hf": 0.01, "Ge": 0.33, "In": 0.03}, "threshold_shift_V": -0.85, "largest_force_left_eV_per_angstrom": 0.109, "dopants": {"Ge": {"effective_coordination_number": 3.93, "oxygen_bond_angstrom": 1.768, "share_of_its_oxygens_on_Si": 0.31, "share_of_its_oxygens_on_Hf": 0.54}, "In": {"effective_coordination_number": 5.08, "oxygen_bond_angstrom": 2.167, "share_of_its_oxygens_on_Si": 0.26, "share_of_its_oxygens_on_Hf": 0.68}}, "Si_O_Si_bridges": 41, "oxygens_on_one_Si": 14, "O_O_bonds": 0}, "structure_from_the_learned_potentials": {"cell_angstrom": [10.5, 10.5, 29.0], "elements": "O Si O O Si Si O O O O O Si O Si O Si O O Si O O O O Si Si O Si O Si O Si O O O Si Si O O Si O O O Si O Si O Si Si Si O O O Si Si O O O Si O O O O O O O Si O O O O O O O O O Hf Hf O O O O O O O O Hf O O O O O O O Hf O O O O O O Hf Hf O O O O Hf O Hf Hf O O O Hf Hf O O O O Hf O O O Hf O Hf O O O Hf Hf Hf O Hf O Hf O Hf Hf Hf Hf O O Hf Ge O In O Ge In O O O O O O O O In O Ge O Ge O O In", "tags": "1000001100100110001011011011110010101011100100010011000011100010000010102122111222221221122212122111122111111221111212211121222222222211112211111111111111111111111111", "positions_angstrom": [[8.78, 9.187, 9.659], [5.124, 1.172, 6.169], [5.323, 3.706, 8.507], [8.865, 1.651, 5.872], [7.66, 2.62, 6.39], [10.136, 1.412, 6.842], [6.405, 4.806, 15.538], [3.452, 0.324, 10.484], [8.237, 4.099, 6.138], [4.528, 6.225, 8.513], [4.791, 0.987, 12.647], [8.641, 9.618, 7.998], [7.549, 8.554, 5.147], [7.22, 8.968, 15.146], [1.155, 4.664, 11.732], [0.167, 6.698, 8.533], [8.772, 8.165, 7.296], [3.753, 8.69, 8.974], [2.733, 9.932, 9.366], [9.89, 0.076, 7.72], [9.455, 4.253, 9.865], [0.12, 3.502, 17.998], [0.75, 8.021, 7.736], [10.351, 8.844, 10.444], [3.375, 1.094, 11.926], [2.434, 0.303, 8.032], [8.985, 10.286, 12.841], [9.786, 9.106, 11.938], [2.077, 3.67, 10.853], [3.176, 4.366, 9.838], [5.025, 7.752, 8.557], [9.002, 6.321, 5.328], [6.46, 1.973, 10.257], [10.246, 2.674, 7.87], [1.098, 0.811, 13.82], [6.013, 2.256, 8.704], [2.963, 2.646, 11.766], [3.163, 4.462, 7.109], [10.092, 2.851, 9.482], [6.81, 8.272, 12.263], [6.014, 0.107, 17.845], [3.552, 1.296, 5.788], [1.809, 5.321, 6.807], [5.797, 5.463, 13.088], [9.44, 5.14, 6.356], [1.423, 5.681, 8.36], [2.34, 0.419, 6.423], [5.135, 5.044, 14.532], [8.935, 7.883, 5.688], [7.305, 10.165, 7.274], [1.234, 9.524, 10.017], [7.8, 0.471, 11.981], [4.047, 4.688, 8.501], [1.264, 8.144, 6.187], [5.156, 1.198, 7.806], [0.493, 4.634, 6.087], [6.301, 8.06, 9.481], [7.845, 1.915, 11.188], [9.13, 1.708, 10.178], [9.471, 5.82, 7.834], [0.996, 1.225, 6.017], [10.416, 8.448, 5.284], [7.048, 2.18, 15.398], [2.024, 6.709, 5.941], [6.22, 2.295, 5.678], [6.49, 9.203, 6.226], [7.465, 2.416, 7.995], [5.609, 8.139, 7.081], [10.395, 7.259, 10.04], [2.268, 9.375, 5.9], [1.112, 2.649, 10.008], [5.518, 10.246, 5.491], [4.459, 4.983, 23.803], [0.173, 4.995, 20.263], [6.944, 10.232, 22.036], [8.418, 3.232, 23.422], [6.735, 8.724, 18.393], [5.656, 8.386, 20.168], [8.399, 8.727, 19.581], [1.694, 3.229, 22.037], [4.461, 8.481, 23.8], [6.941, 3.233, 22.04], [9.666, 3.24, 21.835], [4.462, 1.482, 23.8], [8.517, 4.726, 16.621], [5.829, 4.983, 22.33], [4.419, 10.234, 21.843], [4.93, 7.973, 17.625], [3.153, 2.553, 18.92], [1.694, 6.729, 22.039], [2.019, 1.477, 23.85], [9.714, 1.484, 23.789], [8.601, 1.39, 19.098], [0.58, 4.979, 22.322], [2.81, 6.921, 18.992], [7.273, 8.483, 23.851], [2.018, 4.976, 23.852], [9.158, 1.348, 16.396], [4.255, 3.651, 14.63], [2.709, 10.116, 18.618], [0.073, 4.914, 16.746], [0.583, 8.478, 22.319], [4.415, 6.734, 21.844], [5.537, 4.964, 20.232], [7.068, 7.422, 14.683], [8.521, 5.494, 13.542], [2.766, 2.886, 15.778], [0.673, 1.388, 19.986], [7.353, 1.474, 17.405], [0.584, 1.478, 22.319], [7.274, 1.481, 23.85], [3.948, 1.25, 16.003], [5.78, 1.537, 20.282], [1.386, 8.227, 18.393], [4.907, 3.063, 19.703], [2.019, 8.48, 23.85], [0.043, 6.736, 17.886], [6.943, 6.732, 22.04], [1.696, 10.229, 22.034], [8.246, 3.845, 14.772], [2.481, 8.268, 16.646], [6.272, 3.043, 18.066], [9.712, 4.984, 23.796], [9.625, 10.221, 19.755], [9.714, 8.48, 23.791], [8.42, 6.73, 23.423], [4.414, 3.237, 21.845], [9.666, 6.733, 21.834], [7.272, 4.982, 23.853], [3.164, 3.228, 23.429], [8.42, 10.23, 23.42], [5.831, 1.481, 22.328], [9.67, 10.232, 21.834], [3.166, 10.228, 23.426], [0.045, 9.877, 17.884], [6.816, 4.978, 17.677], [4.767, 5.391, 17.885], [4.699, 6.738, 19.656], [3.166, 6.728, 23.429], [5.832, 8.482, 22.328], [3.467, 6.491, 16.798], [0.499, 8.652, 20.164], [7.152, 6.724, 18.568], [9.675, 3.349, 19.702], [2.053, 1.229, 18.826], [1.62, 2.227, 14.402], [5.444, 1.26, 14.483], [0.857, 10.325, 15.118], [0.135, 0.528, 16.548], [9.165, 6.55, 19.689], [5.782, 9.774, 15.148], [10.182, 3.973, 15.006], [8.216, 4.56, 19.268], [8.119, 3.077, 12.325], [1.497, 1.564, 17.126], [8.028, 6.372, 11.256], [4.226, 6.273, 15.035], [10.127, 0.906, 13.134], [4.124, 9.842, 16.896], [8.361, 9.69, 14.191], [7.159, 6.626, 13.091], [7.78, 8.989, 16.665], [7.469, 7.922, 10.699], [2.176, 4.826, 16.457], [2.203, 0.279, 12.778], [9.57, 4.755, 11.812]]}, "structure_after_r2SCAN": {"cell_angstrom": [10.5, 10.5, 29.0], "elements": "O Si O O Si Si O O O O O Si O Si O Si O O Si O O O O Si Si O Si O Si O Si O O O Si Si O O Si O O O Si O Si O Si Si Si O O O Si Si O O O Si O O O O O O O Si O O O O O O O O O Hf Hf O O O O O O O O Hf O O O O O O O Hf O O O O O O Hf Hf O O O O Hf O Hf Hf O O O Hf Hf O O O O Hf O O O Hf O Hf O O O Hf Hf Hf O Hf O Hf O Hf Hf Hf Hf O O Hf Ge O In O Ge In O O O O O O O O In O Ge O Ge O O In", "tags": "1000001100100110001011011011110010101011100100010011000011100010000010102122111222221221122212122111122111111221111212211121222222222211112211111111111111111111111111", "positions_angstrom": [[8.811, 9.186, 9.643], [5.124, 1.172, 6.169], [5.323, 3.706, 8.507], [8.865, 1.651, 5.872], [7.66, 2.62, 6.39], [10.136, 1.412, 6.842], [6.692, 4.768, 15.405], [3.575, 0.36, 10.398], [8.237, 4.099, 6.138], [4.528, 6.225, 8.513], [4.962, 0.945, 12.567], [8.641, 9.618, 7.998], [7.549, 8.554, 5.147], [7.511, 8.988, 15.084], [1.273, 4.622, 11.748], [0.167, 6.698, 8.533], [8.772, 8.165, 7.296], [3.753, 8.69, 8.974], [2.779, 9.949, 9.355], [9.89, 0.076, 7.72], [9.589, 4.284, 9.835], [0.417, 3.484, 17.798], [0.75, 8.021, 7.736], [10.412, 8.866, 10.407], [3.543, 1.075, 11.867], [2.434, 0.303, 8.032], [9.162, 10.366, 12.789], [9.89, 9.162, 11.89], [2.163, 3.626, 10.857], [3.197, 4.367, 9.828], [5.025, 7.752, 8.557], [9.002, 6.321, 5.328], [6.504, 1.983, 10.251], [10.246, 2.674, 7.87], [1.304, 0.805, 13.722], [6.013, 2.256, 8.704], [3.108, 2.623, 11.721], [3.163, 4.462, 7.109], [10.168, 2.851, 9.481], [6.932, 8.294, 12.264], [6.322, 0.082, 17.743], [3.552, 1.296, 5.788], [1.809, 5.321, 6.807], [6.06, 5.452, 12.975], [9.44, 5.14, 6.356], [1.423, 5.681, 8.36], [2.34, 0.419, 6.423], [5.413, 4.987, 14.406], [8.935, 7.883, 5.688], [7.305, 10.165, 7.274], [1.293, 9.544, 9.998], [7.916, 0.54, 12.004], [4.047, 4.688, 8.501], [1.264, 8.144, 6.187], [5.156, 1.198, 7.806], [0.493, 4.634, 6.087], [6.293, 8.092, 9.487], [7.904, 1.96, 11.169], [9.17, 1.733, 10.145], [9.471, 5.82, 7.834], [0.996, 1.225, 6.017], [10.416, 8.448, 5.284], [7.371, 2.145, 15.27], [2.024, 6.709, 5.941], [6.22, 2.295, 5.678], [6.49, 9.203, 6.226], [7.465, 2.416, 7.995], [5.609, 8.139, 7.081], [10.449, 7.275, 10.038], [2.268, 9.375, 5.9], [1.18, 2.613, 10.014], [5.518, 10.246, 5.491], [4.886, 4.942, 23.647], [0.58, 4.947, 20.096], [7.37, 10.191, 21.88], [8.845, 3.191, 23.267], [7.07, 8.71, 18.302], [6.018, 8.348, 20.037], [8.773, 8.675, 19.446], [2.12, 3.188, 21.881], [4.888, 8.44, 23.644], [7.368, 3.192, 21.884], [10.093, 3.2, 21.679], [4.888, 1.441, 23.644], [8.835, 4.785, 16.468], [6.256, 4.942, 22.174], [4.846, 10.193, 21.687], [5.304, 7.928, 17.484], [3.542, 2.489, 18.762], [2.121, 6.688, 21.883], [2.446, 1.436, 23.694], [10.14, 1.443, 23.633], [8.966, 1.326, 18.947], [1.007, 4.938, 22.166], [3.182, 6.898, 18.839], [7.7, 8.442, 23.695], [2.445, 4.936, 23.696], [9.491, 1.364, 16.272], [4.566, 3.579, 14.486], [3.071, 10.069, 18.468], [0.392, 4.92, 16.576], [1.01, 8.437, 22.164], [4.842, 6.693, 21.689], [5.943, 4.916, 20.062], [7.364, 7.432, 14.657], [8.768, 5.552, 13.472], [3.061, 2.839, 15.673], [1.053, 1.356, 19.83], [7.684, 1.419, 17.291], [1.011, 1.437, 22.163], [7.701, 1.44, 23.694], [4.258, 1.226, 15.878], [6.2, 1.508, 20.127], [1.752, 8.195, 18.251], [5.292, 3.012, 19.566], [2.446, 8.439, 23.695], [0.39, 6.716, 17.742], [7.37, 6.691, 21.885], [2.123, 10.189, 21.878], [8.532, 3.837, 14.664], [2.842, 8.233, 16.492], [6.638, 3.011, 17.916], [10.139, 4.944, 23.64], [9.991, 10.178, 19.624], [10.141, 8.44, 23.635], [8.846, 6.689, 23.268], [4.841, 3.196, 21.689], [10.093, 6.692, 21.679], [7.699, 4.941, 23.697], [3.591, 3.187, 23.273], [8.847, 10.19, 23.265], [6.258, 1.44, 22.173], [10.096, 10.192, 21.679], [3.593, 10.187, 23.27], [0.391, 9.833, 17.748], [7.153, 4.954, 17.556], [5.11, 5.36, 17.736], [5.081, 6.69, 19.506], [3.592, 6.687, 23.273], [6.259, 8.442, 22.172], [3.788, 6.432, 16.673], [0.898, 8.627, 20.013], [7.467, 6.699, 18.449], [10.06, 3.323, 19.544], [2.423, 1.178, 18.678], [1.878, 2.193, 14.32], [5.741, 1.284, 14.355], [1.084, 10.283, 14.981], [0.44, 0.502, 16.436], [9.544, 6.509, 19.55], [6.071, 9.782, 15.044], [10.472, 3.992, 14.83], [8.588, 4.525, 19.124], [8.218, 3.133, 12.272], [1.825, 1.522, 16.998], [8.127, 6.408, 11.18], [4.504, 6.214, 14.898], [10.33, 0.968, 13.037], [4.476, 9.791, 16.742], [8.623, 9.721, 14.135], [7.374, 6.65, 13.062], [8.12, 9.062, 16.579], [7.492, 7.937, 10.674], [2.498, 4.777, 16.327], [2.375, 0.237, 12.673], [9.71, 4.826, 11.757]]}, "run_times": ["melt and quench of 2 cells with the learned potential PET-MAD, 64 runs (166 atoms): 2,093 to 8,731 s each on 4 vCPUs (AMD EPYC, Intel Xeon).", "r²SCAN relaxation, 128 runs (166 atoms): 123 to 1,197 s each on 16 vCPUs (AMD EPYC, Intel Xeon).", "HSE06 single point, 4 runs (166 atoms): 577 to 977 s each on 16 vCPUs (AMD EPYC, Intel Xeon)."]}